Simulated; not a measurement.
{"formula": "NaIr3B2", "space_group": "P6/mmm", "property": "Mössbauer parameters", "of": {"nucleus": "193Ir"}, "method": {"name": "r²SCAN", "program": "dft", "known_error": "These runs use's own PAW data, which differ from the ground state's."}, "notes": ["Spin–orbit coupling is left out, which can move the gradients at and beside Ir. In our tests it moved some heavy elements' by next to nothing, and Bi's in Bi₂Se₃ by over half."], "values": {"sites": {"Ir": {"isomer_shift_mm_per_s": -0.2, "quadrupole_splitting_mm_per_s": 2.53, "Vzz_1e21_V_per_m2": 16.3, "asymmetry": 0.25, "Vzz_axis": "at right angles to c"}}}, "structure": {"cell": {"a": 5.628, "c": 2.845}, "sites": [["Na", "1a", 0, 0, 0], ["Ir", "3g", 0.5, 0, 0.5], ["B", "2c", "1/3", "2/3", 0]], "relaxed_in": "r²SCAN", "starting_structure": "a calculated one, made by putting other elements into a structure from the Materials Project or the Crystallography Open Database and relaxing it with the learned potential PET-OMat"}, "ground_state": {"method": "r²SCAN", "program": "dft", "energy_above_hull_meV_per_atom": 14, "magnetic_order": "none"}, "notes_on_the_results": {"notes": ["The parameters are for atoms at rest. Velocities are for the γ ray of 73 keV. The splitting has the sign of eQVzz, for the ground level's tabulated quadrupole moment Q of +751 mb (Stone, IAEA, INDC(NDS)-0833, 2021).", "By Löwdin's projections in the DFT code, Ir's d orbitals hold 7.92 electrons, and dxy + dx²−y² − (dxz + dyz)/2 − dz² is −0.54, with z along the axis of Vzz. These counts move charge from anions to cations, so they compare only between sites with like neighbours, and to about 0.03 electron. A positive imbalance makes Vzz more positive, but uneven p orbitals, which aren't counted, often outweigh it.", "The isomer shift is against Ir metal, from the density at the nucleus by a straight line that is fitted to the measured shifts of 7 sites. So few sites make the known error itself unsure, and five of them are complex ions, which we calculated in salts of our own choice."]}, "run_times": {"this_property": ["r²SCAN single point with electric field gradients (6 atoms, 6,525 k-points): 42 s on 4 vCPUs (Intel Xeon).", "r²SCAN single point with electric field gradients on a coarser k-mesh as a check (6 atoms, 3,168 k-points): 13 s on 4 vCPUs (Intel Xeon).", "r²SCAN single point (6 atoms, 1,377 k-points): 5 s on 4 vCPUs (AMD EPYC).", "Together these used 4.0 vCPU-minutes."]}}